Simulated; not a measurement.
{"step": "cyclo[C(CH3)(SiCl)CHCHCHCH]* → cyclo[C(CH3)(Si)CHCHCHCH]* + Cl*", "face": "HfSi(210)", "about": "Part of a network of reactions for the thermal atomic layer deposition of HfSi on itself. The slab was cut from the crystal at rev-vdW-DF2's lattice (a = 6.878, b = 3.778, c = 5.234 Å), and is 6.0 Å thick, with its lowest 42% of atoms held and Si outermost. In rev-vdW-DF2 it had the lowest surface energy of 39 endings of 9 low-index faces that aren't polar, each in its smallest cell, at chemical potentials midway between those of the film's equilibria with its two neighbouring solids. In rev-vdW-DF2's tests of this slab with Cl, CO and an adatom, a finer k-mesh than the energies' moved an energy of adsorption by up to 0.004 eV (0.2%), a wider cell (where the site was the same) by 0.009 eV (0.5%), and more held layers by 0.07 eV (4.1%), where the percentages are of those energies' mean size.", "method": "Plane-wave PAW DFT in our DFT code. rev-vdW-DF2 made the structures and vibrations, from starts that learned potentials proposed, and r²SCAN+rVV10, optB88-vdW and RPBE are single points on those structures. optB88-vdW is close kin to rev-vdW-DF2, so their agreement shows little, and RPBE has no dispersion, so it binds large fragments too weakly. A star marks what is adsorbed. Each fragment is alone in its cell on a clean face, where a film that grows is crowded and rough. Energies are electronic, with no zero-point energy unless they say so. The slab is Hf24Si24, with its lowest 20 atoms held, in a cell of 1.07 nm² by 25 Å, with a dipole correction. Its k-mesh is 2×2 shifted for structures and 3×3 for energies, which are extrapolated from a Gaussian smearing of 0.2 eV. Each energy had a search for lower electronic states. rev-vdW-DF2's also tested for a magnet, and the other methods have spin only where it found one. Wavenumbers are with the slab held still, so by the reduced mass the stretch of a bond to one of its atoms is too low, by up to about half where that atom is much the lighter. Reactants and products are each at their lowest found, and apart, from runs that aren't among those timed here. Atoms count as bonded within 1.22 times the sum of their covalent radii plus 0.1 Å, and hollows of different stacking aren't told apart.", "search": "The learned potential PET-MAD began 18 scans and 40 guesses with the bonds half made, and refined the lowest, which it also tried at 24 other places. Another learned potential climbed from 32 copies of the lowest tops. DFT tried 3 of the lowest paths, and a lower one may exist. Moves between sites and conformers are taken to be faster than the step. One calculator jumped between all these structures, which is the likely cause of any warning on its trajectory's energy.", "known_errors": ["Against 15 barriers of small molecules on Ru, Rh, Ir and NiAl, derived from measurements (three are those of functionals that match molecular beams, one of them RPBE), the mean absolute error was 0.41 eV (46% of the mean size) in rev-vdW-DF2, 0.50 (55%) in r²SCAN+rVV10, 0.35 (39%) in optB88-vdW and 0.16 (18%) in RPBE. On average rev-vdW-DF2 put the 7 from the gas 0.56 eV (77%) too low, the 5 splittings on the surface 0.29 eV (31%) too low and the 3 recombinations 0.28 eV (22%) too high. In rev-vdW-DF2, 29 differences between them of over 0.2 eV (0.87 on average) were 58% off, and 86% had the right sign. So rev-vdW-DF2 missed our pass mark (0.2 eV and 25%, with differences under 50% off and 85% right in sign). RPBE met it. Trends between faces are barely tested. No measured case had a halogen, a precursor or a large ligand, or was on Mo or a silicide.", "A random 162 steps were searched again on PET-MAD alone, about three times as hard and from another seed. In rev-vdW-DF2 its top was over 0.1 eV lower (about 14% of a typical barrier) in 24, and that much higher in 11. Only 10 of the lower ones were converged saddles that lead to the products, and those were at most 0.5 eV lower.", "As a test of the program alone, VASP made r²SCAN+rVV10 single points on the same structures for 1099 steps of smaller fragments without spin. Its barriers differed from our DFT code's by a mean 0.004 eV (0.6% of their mean size), and by at most 0.03."], "outcome": "The top is a saddle that was converged on DFT's forces, with a negative curvature along its mode. DFT relaxations from its two sides gave the structures before and after it. Those could stop at 0.05 eV/Å, so either may be a shelf and no true minimum.", "top_above_the_reactants_eV": {"rev-vdW-DF2": 0.25, "r²SCAN+rVV10": 0.3, "optB88-vdW": 0.24, "RPBE": 0.19, "range": "0.11 eV, 45% of their mean size (0.06 eV without RPBE)"}, "reaction_energy_eV": {"rev-vdW-DF2": 0.07, "r²SCAN+rVV10": 0.1, "optB88-vdW": 0.1, "RPBE": 0.0, "range": "0.10 eV, of values near zero (0.03 eV without RPBE)", "signs": "too near zero to tell"}, "rates": {"about": "By transition-state theory, at kT/h over the highest in free energy of the top and the two sides, with no tunnelling, diffusion or count of equivalent paths. Where two fragments meet, a constant is per site, and is to be multiplied by both coverages. The adsorbate's atoms vibrate harmonically on a rigid slab, with imaginary modes and those under 50 cm⁻¹ raised to that, which understates the entropy of what is loosely bound.", "°C": [200, 300, 400], "forward": {"rev-vdW-DF2_zero_point_change_to_the_top_eV": -0.01, "rev-vdW-DF2_prefactor_over_the_top_at_300_°C_per_s": "4.9e+12", "log10_rate_constant_per_s": {"rev-vdW-DF2": [10.2, 10.7, 11.0], "r²SCAN+rVV10": [9.7, 10.2, 10.6], "optB88-vdW": [10.3, 10.7, 11.0], "RPBE": [10.8, 11.2, 11.4], "range": [1.1, 1.0, 0.8], "range_without_RPBE": [0.6, 0.5, 0.4]}}, "backward": {"rev-vdW-DF2_zero_point_change_to_the_top_eV": 0.0, "rev-vdW-DF2_prefactor_over_the_top_at_300_°C_per_s": "2.4e+12", "log10_rate_constant_per_s": {"rev-vdW-DF2": [10.5, 10.8, 11.1], "r²SCAN+rVV10": [10.3, 10.7, 11.0], "optB88-vdW": [10.9, 11.2, 11.4], "RPBE": [10.4, 10.7, 11.0], "range": [0.6, 0.5, 0.4], "range_without_RPBE": [0.6, 0.5, 0.4]}}}, "in_rev-vdW-DF2": {"apart": {"cyclo[C(CH3)(SiCl)CHCHCHCH]*": "Si to 2 Hf and 1 Si; Cl to 1 Hf; C to 1 Hf (×2)", "cyclo[C(CH3)(Si)CHCHCHCH]*": "Si to 3 Hf and 1 Si; C to 1 Hf (×2)", "Cl*": "Cl to 1 Hf"}, "along_the_path": {"before": {"eV_against_the_top_on_the_structures_mesh": -0.03, "parting_Si6–Cl7_Å": 2.35, "bonded": "Si to 2 Hf and 1 Si; Cl to 1 Hf; C to 1 Hf"}, "top": {"eV_against_the_top_on_the_structures_mesh": 0.0, "parting_Si6–Cl7_Å": 2.69, "bonded": "Si to 1 Hf and 1 Si; Cl to 1 Hf; C to 1 Hf"}, "after": {"eV_against_the_top_on_the_structures_mesh": -0.1, "parting_Si6–Cl7_Å": 3.58, "bonded": "Si to 2 Hf and 2 Si; Cl to 1 Hf; C to 1 Hf"}}, "at_the_top": {"bonds_to_the_slab_Å": {"Si6–Si(s)": [2.38], "Si6–Hf(s)": [2.53], "Cl7–Hf(s)": [2.52], "C10–Hf(s)": [2.75]}, "own_bonds_Å": {"C1–C5": 1.52, "C5–Si6": 1.98, "Si6–Cl7": 2.69, "C5–C8": 1.49, "C8–C10": 1.39, "C10–C12": 1.45, "C5–C14": 1.49, "C12–C14": 1.37}, "bader_charge_e": -0.74, "bader_charges_e": {"C1": 0.05, "C5": -0.51, "Si6": 0.55, "Cl7": -0.66, "C8": -0.12, "C10": -0.17, "C12": -0.03, "C14": -0.07}, "work_function_eV": {"clean": 4.4, "with_it": 4.09}, "d_band_centre_of_the_bonded_atoms_when_clean_eV": 1.4, "largest_move_of_a_slab_atom_Å": 0.25, "wavenumbers_cm-1": "79i 50 62 70 84 119 133 167 212 224 233 250 275 316 436 570 578 673 723 741 797 832 853 897 943 1004 1027 1035 1065 1176 1185 1257 1353 1365 1403 1435 1443 1491 2936 3001 3021 3030 3112 3119 3134", "structure_Å": "C1 0.00 0.00 3.88; H2 0.82 -0.50 3.34; H3 0.41 0.47 4.78; H4 -0.73 -0.77 4.18; C5 -0.65 1.06 3.00; Si6 -1.51 0.35 1.36; Cl7 -2.93 -1.73 2.28; C8 0.21 2.12 2.41; H9 1.25 1.95 2.13; C10 -0.46 3.33 2.47; H11 -0.01 4.31 2.26; C12 -1.74 3.13 3.12; H13 -2.48 3.90 3.27; C14 -1.85 1.81 3.47; H15 -2.70 1.34 3.96; Hf(s) -2.39 1.00 -0.93; Si(s) -0.41 -1.29 0.03; Hf(s) -3.00 -2.27 -0.18; Hf(s) -0.26 3.43 -0.27"}}, "run_times": ["a search for a fragment's poses with the learned potential PET-MAD (63 atoms): 442 s on 16 vCPUs (Intel Xeon).", "a search for a step's saddles with the learned potential PET-MAD (63 atoms): 917 s on 16 vCPUs (Intel Xeon).", "rev-vdW-DF2 search for a saddle and its ends in our DFT code, with the learned potential PET-MAD choosing the steps, 2 runs (63 atoms): 150 to 734 s each on 16 vCPUs (AMD EPYC, Intel Xeon).", "rev-vdW-DF2 relaxation of a slab in our DFT code (48 atoms): 69 s on 16 vCPUs (Intel Xeon).", "rev-vdW-DF2 single point on a slab in our DFT code, with a search for lower electronic states, 3 runs (48 to 63 atoms): 46 to 653 s each on 16 vCPUs (AMD EPYC, Intel Xeon).", "r²SCAN+rVV10 single point on a slab in our DFT code, with a search for lower electronic states, 2 runs (48 to 63 atoms): 94 to 113 s each on 16 vCPUs (AMD EPYC).", "optB88-vdW single point on a slab in our DFT code, with a search for lower electronic states, 2 runs (48 to 63 atoms): 49 to 55 s each on 16 vCPUs (AMD EPYC, Intel Xeon).", "RPBE single point on a slab in our DFT code, with a search for lower electronic states, 2 runs (48 to 63 atoms): 33 to 43 s each on 16 vCPUs (AMD EPYC).", "searches for saddles and their ends with a learned potential, and not DFT (63 atoms): 24 s on one shared H100.", "rev-vdW-DF2 force constants of an adsorbate by finite differences in our DFT code, 3 runs (63 atoms): 443 to 748 s each on 16 vCPUs (AMD EPYC, Intel Xeon)."]}